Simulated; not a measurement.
{"formula": "Tl2Mg(SeO4)2·6H2O", "space_group": "P2_1/c", "property": "spin–orbit splittings at the band edges", "method": {"name": "r²SCAN with spin–orbit coupling", "program": "dft", "known_error": "In our tests on 11 semiconductors with no atom heavier than tellurium, r²SCAN's split-off energies were typically 5% under the measured ones (in Carrier and Wei, arXiv:cond-mat/0403409), while its gaps are usually too narrow, and its spin splittings have had only one test against measurement (Sakano et al., arXiv:1205.3005)."}, "notes": ["The bands, and so the gap, were made self-consistent with spin–orbit coupling, with no atom moved.", "The crystal has an inversion, which with time reversal keeps every level twofold, so no band's spins are split.", "Coordinates of k are in the reciprocal axes of the conventional cell.", "The remaining notes are on the crystal's structure and ground state.", "The gap in r²SCAN is typically 20 to 30% too narrow, by our tests.", "With spin–orbit coupling a gap in r²SCAN is usually too narrow, so it needn't be nearer the real one than the gap without."], "caution": "The crystal's structure or ground state is in some doubt; see the notes after the results.", "structure": {"cell": {"a": 6.299, "b": 12.543, "c": 9.35, "beta": 105.1}, "sites": [["Tl", "4e", 0.3473, 0.1558, 0.6361], ["Mg", "2a", 0, 0, 0], ["H", "4e", 0.0037, 0.1864, 0.8584], ["H", "4e", 0.0674, 0.5973, 0.7622], ["H", "4e", 0.0975, 0.1227, 0.2452], ["H", "4e", 0.3192, 0.0849, 0.2125], ["H", "4e", 0.3387, 0.5569, 0.4011], ["H", "4e", 0.3313, 0.6399, 0.5243], ["Se", "4e", 0.2671, 0.6341, 0.0904], ["O", "4e", 0.0266, 0.1111, 0.838], ["O", "4e", 0.0324, 0.677, 0.1181], ["O", "4e", 0.1656, 0.1039, 0.1658], ["O", "4e", 0.2244, 0.5658, 0.9357], ["O", "4e", 0.2911, 0.5666, 0.4919], ["O", "4e", 0.3948, 0.5554, 0.228], ["O", "4e", 0.43, 0.7364, 0.0856]], "relaxed_in": "r²SCAN", "starting_structure": "a measured one from the Crystallography Open Database"}, "values": {"r²SCAN_gap_without_the_coupling_eV": 4.58, "r²SCAN_gap_with_the_coupling_eV": 4.42, "valence_top_at": "near k = (0.33, 0, 0)", "conduction_bottom_at": "zone-boundary point k = (0.5, 0, 0)", "valence_spin_splitting_meV": 0, "valence_spin_splitting_coefficient_α_eV_Å": 0, "conduction_spin_splitting_meV": 0, "conduction_spin_splitting_coefficient_α_eV_Å": 0}, "ground_state": {"method": "r²SCAN", "program": "dft", "energy_above_hull_meV_per_atom": 0, "magnetic_order": "none"}, "notes_on_the_results": {"notes": ["Without the coupling, neither edge is a threefold level that lies clear of the other bands, so no split-off energy is given.", "The remaining notes are on the crystal's structure and ground state.", "The ground state's band edges weren't searched for again with spin–orbit coupling, so its gap with that may be too wide."]}, "run_times": {"this_property": ["r²SCAN+SOC single point with band energies (62 atoms, 12 k-points, with a search for the band edges over many further k-points): 45 s on 16 vCPUs (AMD EPYC)."]}}